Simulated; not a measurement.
{"what": "Modifying a surface, as before an etch: added HF, on bare AlN(10-10)", "coverage": "1 HF molecule in the cell, which is 1.1 per nm², or 1/6 for each (1×1) cell of the unreconstructed face", "series": "The coverage changes, through 1, 2, 3, 4, 6 and 9 in the cell.", "method": "Plane-wave PAW DFT in our DFT code, with a smooth cutoff centred on 570 eV, a Γ-centred 2×2 mesh, a dipole correction, and Gaussian smearing of 0.02 eV, extrapolated to zero. Slabs and gases were relaxed in r²SCAN+rVV10. RPBE, rev-vdW-DF2 and HSE06 are single points on the r²SCAN+rVV10 structures and lattice, and of those only rev-vdW-DF2 has dispersion. The cell keeps the untreated lattice, so a modified layer can be strained. Energies have no zero-point, thermal or spin–orbit terms, and none is a barrier. Each slab's energy had a search for lower electronic states, spin-polarised ones included (a lighter one in HSE06). Each gas is the lowest of a few shapes, in each functional's own lowest spin, which needn't be the measured ground state.", "starting_surface": "Al₄₈N₄₈, over 92.6 Å². The slab was cut from the bulk crystal, with 4 bilayers and a bare, relaxed back. The lowest 2 are held.", "search": "Basin hopping with short anneals, on the learned potentials PET-MAD-XS and PET-MAD-S (1.6), which have no spin, tried 5,665 structures, with the added atoms on the surface, in its bonds and beneath it. The lowest structures on like materials and with other added elements were also tried here, first on a learned potential. The surface's own atoms could move, but none was added or lost. A structure didn't count if a molecule had come off (but for a hydride that hydrogen bonds hold), if two like added atoms had bonded, if one lay among the held atoms, or if it stood over 6 Å above the starting top. DFT calculated 5 of them and relaxed 3, with PET-MAD-S choosing the optimiser's steps. The lowest in this cell needn't be the real surface's form, nor one that it can reach.", "known_errors": "This surface's values haven't been checked against measurements. On elemental metals, r²SCAN+rVV10 overbound 14 measured adatoms by a mean 12% of their bonds (0.41 eV), and RPBE erred by 5%. Against nine measured enthalpies of reactions among main-group gases, the bare electronic energies were off by a mean 2% (0.16 eV) in r²SCAN+rVV10, 8% in RPBE, 5% in rev-vdW-DF2 and 2% in HSE06. Against four of tungsten's fluorides, which also lack spin–orbit coupling, r²SCAN+rVV10 overbound by a mean 7% (0.9 eV). Removal energies haven't been checked against measurements, and aren't etch rates. They can jump by several eV between coverages, with how well the hole heals. Of about 1,600 whose remaining atoms another calculation also reached, a fifth were over 10% lower with the rest in its lowest known form. RPBE's removal energies can be far below the others'. In one test each on Si, TiN and HfO₂, relaxing the slabs in RPBE at its own volume raised them by 1, 5 and 19% (up to 0.65 eV), which closed under a fifth of that difference. A second search, twice as hard and from another seed, ended over 0.05 eV a cell above or below the first in 3 of 78 plain overlayers, and in 33 of 76 rebuilt layers. Those 33 differed by a median 3% of the mean reaction energy (0.04 eV), and four by over 10%. On the same structures and one k-point, VASP differed from our DFT code by a mean 0.7% in both 173 reaction energies (0.01 eV) and 100 removal energies (0.03 eV).", "lowest_structure_in_r²SCAN+rVV10": "The added atoms lie on the surface, and break none of its back bonds. Still whole: 0 of the 1 HF.", "reaction_energies_eV (negative is downhill)": [{"reaction": "HF(g) → HF(surface, split or whole)", "mean_from_the_starting_surface": {"r²SCAN+rVV10": -3.68, "RPBE": -3.13, "rev-vdW-DF2": -3.42, "HSE06": -3.47}, "methods_on_its_sign": "they agree"}], "the_modified_layer": {"about": "All in r²SCAN+rVV10, as means over each group. For the surface's own atoms, two numbers are the values before and after the modification. Bonds are judged by distance. A back bond joins two of the starting surface's atoms, other than H and terminal groups, and counts as broken once it's 25% longer or another atom has gone into it. ICOHP (more negative for a stronger covalent bond, and not a bond energy) and the bond order ICOBI come from our DFT code's own, still provisional projection, and compare only between bonds of the same elements. Bader's charges are left out where their basins are in doubt. Löwdin's depend on the projection, and show only trends.", "added_atoms": [{"atoms": "1 F, bonded to 1 Al", "height_over_those_Å": 1.64, "Bader_charge_e": -0.9, "Löwdin_charge_e": -0.55, "F–Al": {"length_Å": 1.669, "ICOHP_eV": -7.66, "ICOBI": 0.62}}, {"atoms": "1 H, bonded to 1 N", "height_over_those_Å": 0.99, "Bader_charge_e": 0.36, "Löwdin_charge_e": 0.32, "H–N": {"length_Å": 1.022, "ICOHP_eV": -8.55, "ICOBI": 0.86}}], "lowest_and_highest_added_atom_over_the_starting_top_Å": [0.99, 1.72], "mean_distance_to_the_nearest_like_added_atom_Å": {"H": 9.95, "F": 9.95}, "the_surface's_atoms": [{"atoms": "1 Al, bonded to 1 F of the added atoms", "rise_Å": 0.28, "Bader_charge_e": [2.43, 2.54], "change_of_Löwdin_charge_e": 0.12, "back_bonds_an_atom": {"before": 3.0, "kept": 3.0}, "kept_back_bonds": {"to": "N", "length_Å": [1.81, 1.889], "ICOHP_eV": [-6.41, -5.32], "ICOBI": [0.776, 0.562]}}, {"atoms": "1 N, bonded to 1 H of the added atoms", "rise_Å": -0.01, "Bader_charge_e": [-2.42, -2.04], "change_of_Löwdin_charge_e": 0.07, "back_bonds_an_atom": {"before": 3.0, "kept": 3.0}, "kept_back_bonds": {"to": "Al", "length_Å": [1.804, 1.891], "ICOHP_eV": [-6.81, -5.47], "ICOBI": [0.797, 0.569]}}], "broken_back_bonds_in_the_cell": 0}, "levels_eV": {"about": "The edges are the highest filled and lowest empty levels on the mesh, from the vacuum over the top face. The whole slab's are often states of its untreated back, so the upper half's take only levels with a third or more of their weight above about the starting slab's middle, and can jump by 1 eV or more as a level crosses that share. They are a thin slab's, which may be surface states, and aren't the bulk's ionisation energy or electron affinity.", "edges": {"r²SCAN+rVV10": {"before": {"whole_slab": [-5.83, -2.68], "upper_half": [-5.83, -2.68]}, "after": {"whole_slab": [-6.16, -3.08], "upper_half": [-6.16, -2.8]}}, "HSE06": {"before": {"whole_slab": [-6.3, -2.43], "upper_half": [-6.3, -2.43]}, "after": {"whole_slab": [-6.68, -2.86], "upper_half": [-6.68, -2.57]}}}, "rise_of_the_vacuum_level_over_the_held_atoms'_potential": {"r²SCAN+rVV10": 0.46, "RPBE": 0.45, "rev-vdW-DF2": 0.43, "HSE06": 0.49}}, "other_structures": {"others_that_r²SCAN+rVV10_relaxed_to_within_0.01_to_0.2_eV_a_cell": 0, "some_with_other_sites_or_bonds (which needn't be the next lowest)": [{"r²SCAN+rVV10_energy_above_this_one_eV_a_cell": 0.97, "added_atoms": "1 F bonded to 1 Al; 1 H bonded to 1 N. Broken bonds of the surface's own: 1. New ones: 2."}]}, "structure": {"about": "Relaxed in r²SCAN+rVV10, in Cartesian Å, and without its 48 deepest atoms.", "cell": [[10.556, 0.0, 0.0], [-4.685, 8.773, 0.0], [0.0, 0.0, 28.0]], "added": ["F 3.10 4.09 12.58", "H 1.94 6.26 11.84"], "others": ["Al 2.95 4.36 10.94", "N -0.68 4.59 10.86", "N 4.78 7.50 10.86", "N 2.05 6.04 10.85", "N 7.13 3.13 10.85", "N 1.65 0.20 10.85", "N 4.38 1.67 10.81", "Al 0.15 3.04 10.67", "Al 5.60 5.95 10.67", "Al -2.21 7.43 10.66", "Al 7.95 1.58 10.66", "Al 5.20 0.15 10.62", "Al -2.33 4.37 10.10", "Al 5.88 8.76 10.10", "Al 5.48 2.93 10.09", "Al 2.73 1.47 10.09", "Al 0.37 5.81 10.04", "Al 3.18 7.31 10.04", "N -3.23 6.05 10.03", "N -0.89 1.66 10.03", "N -0.48 7.50 10.02", "N 6.94 0.19 10.02", "N 4.57 4.60 10.02", "N 1.85 3.15 10.02", "N -2.07 3.88 8.22", "N 0.68 5.34 8.22", "N 3.40 6.79 8.22", "N 6.14 8.26 8.22", "N 5.75 2.42 8.21", "N 3.00 0.95 8.21", "Al 4.29 5.12 8.20", "Al 1.58 3.67 8.20", "Al 7.03 6.60 8.18", "Al -1.18 2.21 8.18", "Al 6.64 0.76 8.17", "Al -0.79 8.07 8.17", "Al 6.84 3.67 7.35", "Al 1.36 0.74 7.35", "Al 4.10 2.20 7.34", "Al -0.97 5.12 7.34", "Al 4.50 8.04 7.34", "Al 1.76 6.59 7.34", "N 5.94 5.34 7.33", "N 0.47 2.42 7.33", "N 8.29 0.95 7.33", "N -1.87 6.79 7.33", "N 0.87 8.26 7.32", "N 3.21 3.87 7.32"]}, "beyond_DFT": {"method": "The RPA is exact exchange and the random-phase approximation's correlation on PBEsol's orbitals, in our DFT code, as single points without spin on the r²SCAN+rVV10 structures, and rSE adds renormalised single excitations. The slabs have one shifted k-point, or 2×2 where that needed a large correction, and 10 Å or more of vacuum, and the response a cutoff of 200 eV, with our DFT code's own corrections for the mesh and that cutoff. A 2×2 mesh moved three such energies by at most 2%, and six with large corrections by 1 to 22% (about 0.02 eV at most). 400 eV moved three on Si(100) by about 1%. These values haven't been checked against measurements.", "k_mesh": "1×1", "reaction": "HF(g) → HF(surface, split or whole)", "mean_from_the_starting_surface_eV": {"RPA": -3.5, "RPA+rSE": -3.55}}, "run_times": ["r²SCAN+rVV10 relaxation of the starting surface in our DFT code, with other functionals' single points (96 atoms): 544 s on 16 vCPUs (Intel Xeon).", "r²SCAN+rVV10 relaxations of a gas in our DFT code, with other functionals' single points (2 atoms): 1,851 s on 8 vCPUs (AMD EPYC).", "relaxations with the treatment undone, on the learned potential PET-MAD-S (1.6): 29 s on 16 vCPUs (Intel Xeon).", "HSE06 single points in our DFT code, from r²SCAN+rVV10's states, 2 runs (96 to 98 atoms): 525 to 561 s each on 32 vCPUs (AMD EPYC 9755).", "basin hopping on the learned potentials PET-MAD-XS and PET-MAD-S (1.6), 2 runs (98 atoms): 1,141 to 1,251 s each on 16 vCPUs (AMD EPYC).", "r²SCAN+rVV10 relaxations of a coverage's candidates in our DFT code, with other functionals' single points (98 atoms): 638 s on 16 vCPUs (AMD EPYC).", "relaxations with a learned potential, and not DFT, 2 runs (98 atoms): 1 s each on one shared H100.", "a look for atoms to remove, on the learned potential PET-MAD-S (1.6): 1 s on 16 vCPUs (AMD EPYC).", "the RPA on PBEsol's orbitals, in our DFT code, 2 runs (96 to 98 atoms): 27 to 29 s each on one H100.", "the RPA on PBEsol's orbitals, in our DFT code (2 atoms): 10 s on one H200."]}